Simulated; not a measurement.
{"formula": "GdIBr", "space_group": "Pm", "property": "altermagnetism and spin splitting", "method": {"name": "r²SCAN+rVV10", "program": "dft", "known_error": "Its classing of a given order agreed with a second analysis for all 137 antiferromagnets in our tests, so it is as sure as the calculated order and structure."}, "notes": ["The values leave out spin–orbit coupling.", "The remaining notes are on the crystal's structure and ground state.", "r²SCAN+rVV10 can choose the wrong magnetic order, or give one to a crystal that really has none."], "caution": "The crystal's structure or ground state is in some doubt; see the notes after the results.", "values": {"is_altermagnet": false, "largest_spin_moment_within_a_sphere_μB": 7.39}, "structure": {"cell": {"a": 7.055, "b": 3.988, "c": 7.286, "beta": 91.83}, "sites": [["Gd", "1a", 0, 0, 0], ["Gd", "1b", 0.4154, 0.5, 0.0054], ["I", "1a", 0.3076, 0, 0.3145], ["I", "1b", 0.7943, 0.5, 0.2549], ["Br", "1a", 0.6234, 0, 0.7892], ["Br", "1b", 0.1019, 0.5, 0.7237]], "relaxed_in": "r²SCAN+rVV10", "starting_structure": "a calculated one from the Alexandria database"}, "ground_state": {"method": "r²SCAN+rVV10", "program": "dft", "energy_above_hull_meV_per_atom": 53, "magnetic_order": "antiferromagnetic"}, "notes_on_the_results": {"notes": ["In the calculated order, spins are parallel out to 3.99 Å, and opposed in all of the Gd1–Gd2 pairs at 4.58 Å. An element's sites are numbered as they come in the structure. The real crystal's pattern can be another.", "It isn't an altermagnet, since a translation takes one spin's atoms to the other's, which makes the two spins' bands the same at every k-point. None of the orders that were searched is one.", "The remaining notes are on the crystal's structure and ground state.", "The crystal's relaxation began in space group P3m1 with 3 atoms in the primitive cell, and didn't keep that symmetry.", "At its size, the gap in r²SCAN+rVV10 is typically 20 to 40% too narrow, by our tests, and can be under half the real one."]}}